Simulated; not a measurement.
{"formula": "BaAl2O4", "space_group": "P2_12_12_1", "property": "piezoelectric response", "method": {"name": "r²SCAN, from the Berry phases and stresses of strained cells, the Born charges and the vibrations at Γ, at 0 K", "program": "dft", "known_error": "In our tests of r²SCAN on three crystals like wurtzite, d₃₃ was 2 to 20% from the measured one, and a soft crystal's coefficients, or those whose electrons' and atoms' parts largely cancel, can be much further off."}, "notes": ["The coefficients are the independent ones of one domain, in Voigt's notation, with x along a and y in the plane of a and b. e is for a held strain, and d for a free crystal. Both change sign in the inverted crystal.", "The remaining notes are on the crystal's structure and ground state.", "The gap in r²SCAN is typically 20 to 30% too narrow, by our tests."], "caution": "Some of these results are doubtful; see the notes after them.", "values": {"largest_longitudinal_e_C_per_m2": null, "largest_longitudinal_d_pC_per_N": null, "largest_shear_d_pC_per_N": null, "size_of_hydrostatic_d_pC_per_N": null, "largest_longitudinal_g_mV_m_per_N": null, "largest_thickness_coupling_k2_percent": null, "largest_shear_thickness_coupling_k2_percent": null, "largest_clamped_film_e31f_C_per_m2": null, "largest_harvesting_figure_GPa": null, "e_C_per_m2": null, "d_pC_per_N": null}, "structure": {"cell": {"a": 5.226, "b": 8.827, "c": 9.04}, "sites": [["Ba", "4a", 0.0042, 0.004, 0.2523], ["Al", "4a", 0.0122, 0.3086, 0.9183], ["Al", "4a", 0.0154, 0.6993, 0.9166], ["O", "4a", 0.0705, 0.5038, 0.9209], ["O", "4a", 0.1416, 0.7634, 0.7482], ["O", "4a", 0.1826, 0.7734, 0.069], ["O", "4a", 0.1855, 0.775, 0.429]], "relaxed_in": "r²SCAN", "starting_structure": "a guess, made by putting other elements into another crystal's structure, and relaxing or resizing it with learned potentials"}, "ground_state": {"method": "r²SCAN", "program": "dft", "energy_above_hull_meV_per_atom": 0, "magnetic_order": "none"}, "notes_on_the_results": {"notes": ["The numbers that follow are only as calculated, and are too unsure to count as results. A small error in the forces would change the coefficients e by more than a quarter, mostly through the vibration at 22 cm⁻¹. That vibration's kinetic energy is 80% O and 11% Ba.", "Piezoelectric stress coefficients, with x along a and y in the plane of a and b: e₁₄ = 3.16, e₂₅ = 0.01 and e₃₆ = −0.82 C/m². Strain coefficients, for a free crystal, as calculated but too unsure to count: d₁₄ = 438, d₂₅ = 0.3 and d₃₆ = −43.8 pC/N.", "Elastic constants, with the atoms free and no field: C₁₁ = 149, C₁₂ = 64.2, C₁₃ = 66.7, C₂₂ = 174, C₂₃ = 57.9, C₃₃ = 148, C₄₄ = 7.2, C₅₅ = 38.3 and C₆₆ = 18.7 GPa.", "The longitudinal e is largest in size along (x, y, z) = (0.58, 0.58, 0.58), at +0.91 C/m². Of that, +0.01 comes from the electrons with the atoms held, and +0.90 from the atoms' shifts, to which the vibration at 22 cm⁻¹ (80% O and 11% Ba, by kinetic energy) gives +1.32.", "The coupling k² of a plate's longitudinal thickness vibration is too unsure to count as a result, since a strain or a vibration is so soft that a small error in its stiffness would change it by more than a quarter. A shear thickness vibration's k² is too unsure to count as a result, since a small error in the forces would change it by more than a quarter.", "A clamped film's transverse coefficient e₃₁,f is too unsure to count as a result, since a small error in the forces would change it by more than a quarter.", "The strain coefficients d are too unsure to count one by one, since together they would change by more than a quarter with C₁₁, C₂₂, … C₆₆ each 1 GPa stiffer and the vibrations stiffer by their likely error. Most of that change comes from the vibrations, the lowest of which is at 22 cm⁻¹. So stiffened, the largest longitudinal d would be 1.1 pC/N, a plate's largest voltage coefficient g would be 8.4 mV m/N and the largest shear coefficient would be 26.4 pC/N. The crystal isn't polar, so an equal pressure on all sides gives no polarisation.", "Those oversensitive figures came out as follows: the longitudinal k² 4.0%, the shear k² 45.8%, e₃₁,f 3.82 C/m², e₃₁,f²/ε 51.9 GPa, the largest longitudinal d 76.0 pC/N, a plate's largest g 211.9 mV m/N and the largest shear coefficient 438.3 pC/N.", "The lowest vibration at Γ, at 22 cm⁻¹, is too near zero to tell whether the crystal would distort.", "The remaining notes are on the crystal's structure and ground state.", "The crystal's relaxation began in space group P2_1 with 28 atoms in the primitive cell, and ended within 0.03 Å of the higher symmetry of space group P2_12_12_1."]}, "run_times": {"this_property": ["r²SCAN DFPT Γ-point phonons, permittivity and Born charges with their ground state (28 atoms, 24 k-points, further k-points of its own for the field's response): 51 s on 16 vCPUs (AMD EPYC).", "r²SCAN single point with Berry-phase polarisation, 3 runs (28 atoms, 45 k-points): 60 to 64 s each on 4 vCPUs (Intel Xeon), summing to 3.1 min.", "r²SCAN single point with Berry-phase polarisation, 6 runs (28 atoms, 45 k-points): 8 to 18 s each on 16 vCPUs, summing to 66 s.", "Together these used 44 vCPU-minutes."]}}